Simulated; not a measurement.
{"formula": "LaRh5Sn2", "space_group": "Immm", "property": "Bader charges", "method": {"name": "r²SCAN, with Bader's analysis of the density", "program": "our DFT code", "known_error": "In our tests on over 100 crystals, our DFT code's and VASP's mean charges of an element differed by 0.01 e in the median, and by about 0.3 e at most, in perchlorates, where our DFT code's match a calculation with all the electrons."}, "notes": ["Sites are numbered by element in the order of the structure's list, and are given only where an element's atoms differ by 0.05 e or more.", "A Bader charge is not an oxidation state: in a salt it's usually smaller, and in an alloy it also counts how the atoms share the space.", "Our own script averages the atoms' charges, and gives any maximum of the density on a bond between two like atoms of a non-metal or metalloid to those atoms.", "Electrons between the atoms, as in an electride, count as an atom's unless the density has a maximum there.", "The values leave out spin–orbit coupling.", "The remaining notes are on the crystal's structure and ground state.", "The magnetic orders were compared without spin–orbit coupling, which is strong on Rh, and can change which is lowest."], "caution": "The crystal's structure or ground state is in some doubt; see the notes after the results.", "structure": {"cell": {"a": 3.992, "b": 6.924, "c": 10.879}, "sites": [["La", "2a", 0, 0, 0], ["Rh", "2d", 0.5, 0, 0.5], ["Rh", "8l", 0, 0.197, 0.3741], ["Sn", "4j", 0.5, 0, 0.2623]], "relaxed_in": "r²SCAN", "starting_structure": "a calculated one from the Alexandria database"}, "values": {"mean_charges_e": {"La": 1.58, "Rh": -0.54, "Sn": 0.55}, "charges_of_unlike_sites_e": {"Rh1": -0.35, "Rh2": -0.58}, "mean_basin_volumes_Å3": {"La": 21.4, "Rh": 18.6, "Sn": 17.9}}, "ground_state": {"method": "r²SCAN", "program": "our DFT code", "energy_above_hull_meV_per_atom": 137, "magnetic_order": "antiferromagnetic"}, "notes_on_the_results": {"notes": ["The remaining notes are on the crystal's structure and ground state.", "DFT often gives a metal weak moments that the real one lacks, so this one's may not be real."]}, "run_times": {"this_property": ["Our DFT code, r²SCAN single point with Bader charges (16 atoms, 324 k-points, spin-polarised): 63 s on 16 vCPUs (Intel Xeon)."]}}